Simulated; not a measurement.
{"formula": "SnO(SeO3)", "space_group": "Ima2", "property": "refractive index and optical absorption", "method": {"name": "r²SCAN by independent particles, moved to HSE06's gap, without excitons, local fields, phonons or spin–orbit coupling", "program": "dft", "known_error": "In our tests on 54 crystals with direct gaps over 1.2 eV, it missed the refractive index measured below the gap by 3% on average, while Abbe numbers were about a quarter too high, and absorption near the edge was often only half the measured."}, "notes": ["The onsets share the error of HSE06's gap. In our tests on 31 oxides and halides of Zn, Cd, Ga, In, Ge, Sn or Sb, HSE06's gap was nearly always narrower than the measured one, by 0.55 eV on average.", "Coordinates of k are in the reciprocal axes of the conventional cell.", "The remaining notes are on the crystal's structure and ground state.", "The gap in r²SCAN is typically 20 to 30% too narrow, by our tests."], "values": {"refractive_index_at_long_wavelengths": 1.86, "electronic_permittivity": 3.47, "refractive_index_at_589_nm": 1.9, "refractive_index_at_589_nm_by_polarisation": {"along a": 1.92, "along b": 1.93, "along c": 1.85}, "birefringence_at_long_wavelengths": 0.066, "birefringence_at_589_nm": 0.074, "abbe_number": 34, "onset_of_direct_absorption_at_1_per_μm_eV": 5.06, "onset_above_band_gap_eV": 1.32, "onset_of_direct_absorption_at_10_per_μm_eV": 5.35, "direct_absorption_at_589_nm_per_μm": 0, "efficiency_of_an_ideal_solar_cell_0.5_μm_thick_by_direct_absorption_percent": 0.0}, "structure": {"cell": {"a": 6.572, "b": 13.379, "c": 3.964}, "sites": [["Sn", "4b", 0.25, 0.1523, 0], ["Se", "4b", 0.25, 0.6145, 0.3028], ["O", "4b", 0.25, 0.0117, 0.7838], ["O", "4b", 0.25, 0.1911, 0.5015], ["O", "8c", 0.0583, 0.6394, 0.5833]], "relaxed_in": "r²SCAN", "starting_structure": "a calculated one from the Open Quantum Materials Database"}, "ground_state": {"method": "r²SCAN", "program": "dft", "energy_above_hull_meV_per_atom": 72, "magnetic_order": "none"}, "notes_on_the_results": {"notes": ["Every transition is moved up by 1.13 eV, which makes the least direct gap 4.71 eV, as in HSE06. The band gap in HSE06 is 3.74 eV, and without phonons nothing is absorbed between the two.", "The transition across r²SCAN's least direct gap, at the zone-boundary point k = (0, 1, 0), is weak: its Kane energy 2|p|²/m is 0.01 eV, as a mean over polarisations (0.04 along a, 0.00 along b and 0.00 along c). The first transition at that point whose mean Kane energy is 1 eV or more lies 0.67 eV higher.", "Direct absorption that is under 1 per μm, but can still matter in a thick piece, begins at the least direct gap of 4.71 eV.", "Some polarisation reaches 1 per μm at 5.00 eV, and at 5.15 eV all of them do, a spread of 0.15 eV. By axis, it is first reached at 5.15 eV along a, 5.00 eV along b and 5.13 eV along c.", "Up to 12 eV, the mean ε₂, smoothed by 0.1 eV, has peaks of 3.4 at 6.5 eV, 4.3 at 7.4 eV, 3.7 at 8.8 eV and 3.0 at 11.2 eV."]}, "run_times": {"this_property": ["HSE06 single point with band energies (12 atoms, 48 k-points, bands at 2 k-points): 18 s on 16 vCPUs (AMD EPYC).", "r²SCAN single point with independent-particle optics (12 atoms, 120 k-points, 60-point k-mesh for the optics, 92 bands, k·p interpolation between the k-points): 45 s on 4 vCPUs (AMD EPYC).", "r²SCAN single point with independent-particle optics (12 atoms, 120 k-points, 1 k-point for the optics, 22 empty bands): 22 s on 4 vCPUs (AMD EPYC).", "Together these used 9.3 vCPU-minutes."]}}